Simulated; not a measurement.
{"formula": "Ag2Co3(P2O7)2", "space_group": "P-1", "property": "band gap and magnetic moments under pressure", "method": {"name": "r²SCAN+U (U = 2.3 eV on Co), from cells of slightly less and more volume with the shape and atoms relaxed, at 0 K", "program": "dft", "known_error": "In our tests of r²SCAN on nine mostly stiff crystals without moments, the gap's dE/d ln V was on average 1.0 eV from the measured one and its dE/dP 7 meV per GPa, though a soft crystal's error per GPa can be many times that, and those tests say nothing of a magnet's slopes."}, "notes": ["The remaining notes are on the crystal's structure and ground state.", "In our tests on oxides, the gap in r²SCAN with a U missed measured ones by 0.5 eV on average, and was about as often too wide as too narrow.", "r²SCAN+U can choose the wrong magnetic order, or give one to a crystal that really has none."], "caution": "Some of these results are doubtful; see the notes after them.", "structure": {"cell": {"a": 5.326, "b": 6.421, "c": 16.422, "alpha": 81.02, "beta": 81.14, "gamma": 72.78}, "sites": [["Ag", "2i", 0.1067, 0.2689, 0.4767], ["Ag", "2i", 0.4052, 0.7309, 0.6315], ["Co", "2i", 0.0263, 0.6393, 0.3011], ["Co", "2i", 0.2015, 0.2824, 0.0872], ["Co", "2i", 0.2336, 0.9581, 0.841], ["P", "2i", 0.1791, 0.1031, 0.2793], ["P", "2i", 0.2932, 0.7818, 0.0418], ["P", "2i", 0.3622, 0.4261, 0.8248], ["P", "2i", 0.4217, 0.761, 0.4138], ["O", "2i", 0.0175, 0.0239, 0.727], ["O", "2i", 0.0397, 0.3073, 0.3226], ["O", "2i", 0.1192, 0.9855, 0.0809], ["O", "2i", 0.1588, 0.6029, 0.0499], ["O", "2i", 0.1742, 0.6494, 0.8438], ["O", "2i", 0.2134, 0.2849, 0.7959], ["O", "2i", 0.2816, 0.3463, 0.593], ["O", "2i", 0.2605, 0.613, 0.3977], ["O", "2i", 0.3066, 0.8678, 0.4927], ["O", "2i", 0.351, 0.1411, 0.1988], ["O", "2i", 0.3957, 0.5519, 0.2317], ["O", "2i", 0.3957, 0.9577, 0.3383], ["O", "2i", 0.4098, 0.8417, 0.9531], ["O", "2i", 0.4427, 0.3009, 0.9131]], "relaxed_in": "r²SCAN+U (U = 2.3 eV on Co)", "starting_structure": "a measured one from the Crystallography Open Database"}, "values": {"gap_slope_with_pressure_meV_per_GPa": null, "gap_slope_with_log_volume_eV": null, "least_direct_gap_slope_with_log_volume_eV": null, "log_moment_slope_with_log_volume": 0.02, "hydrostatic_bulk_modulus_GPa": 102}, "ground_state": {"method": "r²SCAN+U", "program": "dft", "energy_above_hull_meV_per_atom": 0, "band_gap_eV": 2.62, "magnetic_order": "antiferromagnetic", "kind_of_order_is_decided_in_this_method": false}, "notes_on_the_results": {"notes": ["With 2% less and more volume (steps of 0.02 in ln V), and the shape and atoms relaxed, in the same magnetic order, the pressure changes by +2.15 and −1.92 GPa, which is a bulk modulus of 102 GPa. Each 1% of volume changes a by 0.34%, b by 0.21% and c by 0.46%, and the angles too.", "The r²SCAN+U gap changes by +70 meV when squeezed and by −82 meV when stretched. Those make no single slope. The squeezed side alone gives a dE/d ln V of −3.51 eV and the stretched side −4.09, and neither counts as a result.", "The least direct gap changes by +52 meV when squeezed and by −65 meV when stretched. Those make no single slope. The squeezed side alone gives a dE/d ln V of −2.59 eV and the stretched side −3.23, and neither counts as a result.", "The integral of the spin density's size, which is 0.39 μB per atom, changes by −0.05% when squeezed and by +0.04% when stretched, so d ln m/d ln V is 0.02.", "The remaining notes are on the crystal's structure and ground state.", "The magnetic order is undecided, since the lowest states are too close to rank with confidence."]}, "run_times": {"this_property": ["r²SCAN+U relaxation in a fixed cell, 11 runs (46 atoms, 80 k-points, spin-polarised): from 13 min (5 steps) to 26 min (8 steps) on 16 vCPUs, summing to 3.2 h.", "r²SCAN+U single point with band energies, 3 runs (46 atoms, 80 k-points, bands at 54 k-points, spin-polarised): 4.1 to 4.9 min each on 16 vCPUs (AMD EPYC), summing to 14 min.", "Together these used 54 vCPU-hours."]}}